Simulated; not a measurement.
{"formula": "La5RuIn2", "space_group": "Pbam", "property": "plasma frequency and Fermi velocity", "method": {"name": "r²SCAN", "program": "The DFT code and BoltzTraP2 26.3.1", "known_error": "In our tests on 28 metals, its plasma frequencies missed the measured ones by 13% in the median and were mostly too high, most of all in the magnets Fe and FeSn, at 1.7 and 2.6 times the measured."}, "notes": ["BoltzTraP2 interpolated the bands from 204 irreducible k-points. The sums over the Fermi surface are at 300 K, without spin–orbit coupling. The plasma frequency is Drude's, unscreened. All electrons are taken to have one mean free path λ, which isn't calculated. Correlations that make electrons heavier are left out."], "values": {"plasma_frequency_eV": 2.08, "rms_fermi_velocity_1e5_m_per_s": 2.44, "resistivity_times_mean_free_path_1e-16_ohm_m2": 29.3, "lowest_plasma_frequency_eV": 2.03, "highest_plasma_frequency_eV": 2.12, "resistivity_times_mean_free_path_along_best_axis_1e-16_ohm_m2": 27.6, "resistivity_times_mean_free_path_along_worst_axis_1e-16_ohm_m2": 32.3}, "structure": {"cell": {"a": 8.254, "b": 12.639, "c": 4.919}, "sites": [["La", "2a", 0, 0, 0], ["La", "4g", 0.1324, 0.3044, 0], ["La", "4h", 0.185, 0.5698, 0.5], ["Ru", "2c", 0, 0.5, 0], ["In", "4h", 0.0764, 0.8315, 0.5]], "relaxed_in": "r²SCAN", "starting_structure": "a calculated one from the Alexandria database"}, "ground_state": {"method": "r²SCAN", "program": "dft", "energy_above_hull_meV_per_atom": 22, "magnetic_order": "none"}, "notes_on_the_results": {"notes": ["The plasma frequency is 2.12 eV along a, 2.07 along c and 2.03 along b, with a root mean square of 2.08. On their own k-mesh, these sums have 0.89 states per eV and atom at the Fermi level.", "The resistivity times λ is 27.6 × 10⁻¹⁶ Ω m² along a, 28.5 along c and 32.3 along b, with a harmonic mean of 29.3."]}, "run_times": {"this_property": ["r²SCAN single point with band energies, 5 runs (16 atoms, 96 k-points): from 15 s (bands at 36 k-points) to 79 s (bands at 320 k-points) on 16 vCPUs (AMD EPYC), summing to 3.4 min.", "BoltzTraP2, band interpolation and Boltzmann transport, 3 runs (16 atoms): from 3 s (11 bands, 36 irreducible k-points) to 3 s (12 bands, 204 irreducible k-points) on 4 vCPUs (AMD EPYC), summing to 9 s.", "Together these used 54 vCPU-minutes."]}}